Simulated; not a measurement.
{"formula": "ScHfGa2", "space_group": "P4/mmm", "property": "optical response and colour of a metal", "method": {"name": "r²SCAN", "program": "dft", "known_error": "In our tests on 21 metals, its reflectance near 633 nm missed the measured one by 4 percentage points in the median, but by 19 to 28 in copper, TiN and AuAl₂, and in an earlier test by 38 in VN."}, "notes": ["The spectrum is that of independent particles, without local fields or spin–orbit coupling. The free electrons' damping isn't calculated, but taken as 0.1 eV. The transitions between bands are smeared by 0.1 eV, and their lifetimes, which would smooth peaks and dips, are left out.", "A reflectance is a flat surface's at normal incidence, and the colour is that of its mirror reflection in daylight. They and ε are means over polarisations. The film is free-standing and has that mean ε, and the sunlight is AM1.5G. The sphere is far smaller than the wavelength, and a value for a range is a mean over photon energy.", "These are the figures of the magnetic order that is given, and can change much with that order. The plasma energy and colour can be far off if the moments are false.", "The lowest plasmon is taken as the first energy at which ε₁ rises through zero with an ε₂ under 2, or under 5 if that zero is sharp. The strongest peak of energy loss can lie far higher. Over 8 eV ε₁ often grazes zero, so the plasmon can be many eV wide, and another zero could have counted. Its energy hasn't been tested against measurement.", "The remaining notes are on the crystal's structure and ground state.", "r²SCAN can give a metal moments that are too large, or that the real one lacks, and can choose the wrong order."], "caution": "The crystal's structure or ground state is in some doubt; see the notes after the results.", "structure": {"cell": {"a": 3.015, "c": 8.044}, "sites": [["Sc", "1a", 0, 0, 0], ["Hf", "1b", 0, 0, 0.5], ["Ga", "2h", 0.5, 0.5, 0.2515]], "relaxed_in": "r²SCAN", "starting_structure": "a calculated one from the Alexandria database"}, "values": {"unscreened_plasma_energy_of_free_electrons_eV": 5.22, "least_unscreened_plasma_energy_over_polarisations_eV": 4.47, "polarisation_of_plasmon_and_onset": "across c", "lowest_plasmon_eV": 15.79, "interband_onset_eV": null, "reflectance_percent": {"450 nm": 47, "550 nm": 50, "633 nm": 48, "650 nm": 48}, "permittivity_at_633_nm": {"ε1": 5.3, "ε2": 18}, "interband_ε2": {"0.5 eV": 27, "0.75 eV": 23, "1 eV": 22, "1.25 eV": 19, "1.5 eV": 15, "2 eV": 18, "3 eV": 17, "5 eV": 12}, "colour_CIELAB": {"L*": 76, "a*": -1, "b*": 2, "C*": 2}, "sunlight_absorbed_by_an_opaque_piece_percent": 45, "daylight_through_a_10_nm_film_percent": 24, "width_of_hyperbolic_range_eV": 0.0, "absorption_of_a_small_sphere_in_water_um2_per_um3": {"400 to 700 nm": 13, "700 to 1350 nm": 7.1}, "mean_interband_ε2_from_800_to_2500_nm": 21}, "ground_state": {"method": "r²SCAN", "program": "dft", "energy_above_hull_meV_per_atom": 108, "magnetic_order": "ferromagnetic", "kind_of_order_is_decided_in_this_method": false}, "notes_on_the_results": {"notes": ["The free electrons' plasma energy is 5.22 eV (5.6 across c and 4.5 along c). The plasmon is given for light polarised across c, where the crystal conducts best. That polarisation's ε₁ first rises through zero at 1.51 eV, but with an ε₂ of 16 that is too damped to count as a plasmon. The lowest zero that is sharp, or has little loss, is the plasmon at 15.79 eV.", "Up to 8 eV, the mean ε₂ of the transitions between bands has a local peak of 19 at 2.2 eV. For light polarised across c, the ε₂ of the transitions between bands is already over 1 at 0.3 eV, the lowest energy that is looked at, so no onset is given. A clear window, in which it stays under 1 just above the plasmon, is looked for only where the plasmon lies under 5 eV.", "At 633 nm, depending on the polarisation, it reflects 50% across c and 45% along c, a contrast of 5 points.", "The absorption of a small sphere of it in water has no strong, clear peak between 0.5 and 5 eV, but rises to 43 μm² per μm³ by 5 eV. The sphere's plasmon needs ε₁ near −3.5 and a small ε₂.", "From 4.47 eV to 5.47 eV, ε₁ is negative for one polarisation and positive for another, and that is the widest of several such stretches. But to count as hyperbolic it has to be larger in size than ε₂ in both, and no such range is 0.05 eV wide. Within that stretch it comes nearest at 4.65 eV, where ε is −1.1 + 11i across c and 0.84 + 8.6i along c.", "The remaining notes are on the crystal's structure and ground state.", "The magnetic order is undecided, since the lowest states are too close to rank with confidence."]}, "run_times": {"this_property": ["r²SCAN single point with independent-particle optics (4 atoms, 3,072 k-points, 1,536-point k-mesh for the optics, 66 bands, k·p interpolation between the k-points, spin-polarised): 2.6 min on 4 vCPUs (Intel Xeon)."]}}